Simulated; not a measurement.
{"formula": "PdC4N2H6Br2", "space_group": "P2_1/c", "property": "band gap under pressure", "method": {"name": "r²SCAN+rVV10, from cells of slightly less and more volume with the shape and atoms relaxed, at 0 K", "program": "dft", "known_error": "In our tests of r²SCAN on nine mostly stiff crystals without moments, the gap's dE/d ln V was on average 1.0 eV from the measured one and its dE/dP 7 meV per GPa, though a soft crystal's error per GPa can be many times that."}, "notes": ["Its molecules, chains or layers are only weakly bound to one another, so the modulus, and any slope per GPa, is rough.", "The remaining notes are on the crystal's structure and ground state.", "In a crystal of molecules, the gap in r²SCAN+rVV10 was typically 35 to 45% narrower than by G₀W₀ in our tests."], "caution": "Some of these results are doubtful; see the notes after them.", "structure": {"cell": {"a": 5.136, "b": 11.886, "c": 7.007, "beta": 89.96}, "sites": [["Pd", "2a", 0, 0, 0], ["C", "4e", 0.3754, 0.1321, 0.6025], ["C", "4e", 0.4278, 0.5902, 0.7709], ["N", "4e", 0.2695, 0.5552, 0.6715], ["H", "4e", 0.2803, 0.2061, 0.6638], ["H", "4e", 0.2289, 0.067, 0.579], ["H", "4e", 0.4654, 0.1548, 0.4664], ["Br", "4e", 0.1107, 0.6486, 0.2732]], "relaxed_in": "r²SCAN+rVV10", "starting_structure": "a measured one from the Crystallography Open Database"}, "values": {"gap_slope_with_pressure_meV_per_GPa": 17.6, "gap_slope_with_log_volume_eV": -0.2, "least_direct_gap_slope_with_log_volume_eV": -0.24, "hydrostatic_bulk_modulus_GPa": 11.5}, "ground_state": {"method": "r²SCAN+rVV10", "program": "dft", "energy_above_hull_meV_per_atom": 275, "band_gap_eV": 2.4, "magnetic_order": "none"}, "notes_on_the_results": {"notes": ["With 2% less and more volume (steps of 0.02 in ln V), and the shape and atoms relaxed, the pressure changes by +0.24 and −0.22 GPa, which is a bulk modulus of 11.5 GPa. Each 1% of volume changes a by 0.03%, b by 0.43% and c by 0.54%, and the angles too.", "The r²SCAN+rVV10 gap changes by +3 meV when squeezed and by −5 meV when stretched, so dE/d ln V is −0.20 eV and dE/dP is 17.6 meV per GPa.", "The least direct gap changes by +5 meV when squeezed and by −5 meV when stretched, so its dE/d ln V is −0.24 eV and its dE/dP is 21.2 meV per GPa.", "A slope of under 1 eV in the volume is within the method's error, so even its sign is unsure."]}, "run_times": {"this_property": ["r²SCAN+rVV10 relaxation in a fixed cell, 9 runs (30 atoms, 108 k-points): from 10 s (2 steps) to 78 s (7 steps) on 16 vCPUs, summing to 4.1 min.", "r²SCAN+rVV10 single point with band energies, 3 runs (30 atoms, 24 k-points, bands at 33 k-points): 7 to 8 s each on 16 vCPUs (AMD EPYC), summing to 23 s.", "Together these used 72 vCPU-minutes."]}}